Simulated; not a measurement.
{"formula": "Rb2(OH)Br", "space_group": "P2_1/m", "property": "doping limits", "method": {"name": "r²SCAN+rVV10 supercells of the charged native defects, at one k-point, corrected for their size, and set against HSE06's band edges", "program": "VASP 6.6.1, with our DFT code for the band edges and the permittivity, and pydefect 0.10.1 for the correction", "known_error": "Where two crystals' limits differed by 0.75 eV or more, the one with the lower value had reached the higher measured carrier density in 26 of 26 p-type pairs, mostly against three oxides, and 36 of 47 n-type ones, and in wide gaps the limits can be too hopeful by 0.7 eV or more."}, "notes": ["A limit is the Fermi level at which the first of these native defects costs nothing, and says nothing of whether a dopant dissolves or is shallow. The growth may be as rich in Br as the element is at 0 K, and isn't limited by the hot gas.", "The remaining notes are on the crystal's structure and ground state.", "The gap in r²SCAN+rVV10 is typically 20 to 30% too narrow, by our tests."], "caution": "Some of these results are doubtful; see the notes after them.", "structure": {"cell": {"a": 6.848, "b": 4.43, "c": 8.845, "beta": 108.38}, "sites": [["Rb", "2e", 0.207, 0.25, 0.3831], ["Rb", "2e", 0.2175, 0.25, 0.9643], ["O", "2e", 0.808, 0.25, 0.8291], ["H", "2e", 0.6595, 0.25, 0.7886], ["Br", "2e", 0.6764, 0.25, 0.3016]], "relaxed_in": "r²SCAN+rVV10", "starting_structure": "a calculated one from the Materials Project"}, "values": {"host_band_gap_eV": 5.05, "p_type_limit_above_valence_band_eV": 1.42, "n_type_limit_below_conduction_band_eV": -0.37, "growth_for_these_limits": "the best for each doping", "are_only_lower_bounds": true}, "ground_state": {"method": "r²SCAN+rVV10", "program": "our DFT code", "energy_above_hull_meV_per_atom": 9, "magnetic_order": "none"}, "notes_on_the_results": {"notes": ["The limits are from vacancies of Rb, O, H and Br; the vacancy of a whole OH ion; interstitial Rb, O, H and Br; the antisites O on Rb, O on H, Br on O, Br on Rb, Br on H, Rb on O, Rb on Br, H on O and O on Br. Net charges are in brackets, with any spin. With its electrons paired, each is taken at its usual charges, or, if it has none, at growing charges of both signs, up to one that is too great for it, and beyond 4 only as far as its ions' full charges lead. Unpaired electrons are tried where one of those states has a level for them. A listed state needn't be the defect's stable one anywhere in the gap, and at a high charge may include carriers that the host traps beside it. No molecular ion was calculated as an interstitial. The supercell has 50 atoms, and its images lie 10.3 Å apart. There, at one mean-value k-point, away from Γ, VASP relaxed 95 defect structures with PBEsol, and then, with r²SCAN+rVV10, each defect's best at each charge that it held. A relaxation stops, often at its first step in the second functional, once it is predicted to gain under 4 meV more in the first or 8 meV in the second, and that gain is counted. One that runs out of steps may have up to 50 meV left. The size correction (after Kumagai and Oba) uses a static permittivity of 4.9 to 6.2 by axis.", "Aligned by the mean electrostatic potential, HSE06's valence-band top lies 0.76 eV below r²SCAN+rVV10's, and its conduction-band bottom 0.30 eV above r²SCAN+rVV10's, whose gap is 3.99 eV with the supercell's settings. The chemical potentials are bounded by the crystal's competing phases, calculated in our DFT code with r²SCAN+rVV10 at 0 K, and by H₂ and O₂ at 1000 K and 1 bar, with free energies from CODATA and the NIST-JANAF tables. Any lower form of its own formula is ignored. These energies put the crystal 9 meV per atom above its competing phases of other formulas, which is within the functional's error, so it is taken as level with them, which narrows the chemical potentials' range or fixes them.", "p-type limit: 1.42 eV, counted from the valence-band top into the gap. With the Fermi level there, the Br vacancy (+) and the OH vacancy (+) cost nothing. This is with chemical potentials, counted from the elements at 0 K, of −2.01 eV for Rb, −1.10 eV for O, −1.26 eV for H and −1.96 eV for Br, in equilibrium with O₂ gas at 1000 K and 1 bar, solid RbBr from the Materials Project, solid RbOH from the Materials Project and solid RbOH·H₂O from the Materials Project.", "In that growth, with the Fermi level at the valence-band top, the formation energies, in the order in which the donors would pin it, are −1.42 eV for the Br vacancy (+), −1.41 eV for the OH vacancy (+), −1.18 eV for interstitial H (+), −1.85 eV for Rb on Br (2+), −0.46 eV for interstitial Rb (+), −0.25 eV for the O vacancy (2+), 0.46 eV for Rb on O (3+), 0.45 eV for O on H (+, spin 1), 0.96 eV for H on O (+), 1.02 eV for Br on O (+), 2.04 eV for Rb on O (2+, spin 1/2), 2.15 eV for Br on H (2+), 1.43 eV for Rb on Br (+, spin 1/2), 2.87 eV for Br on Rb (2+), 1.65 eV for interstitial Br (+), 1.80 eV for the O vacancy (+, spin 1/2), 2.06 eV for Br on H (+, spin 1/2), 2.52 eV for Rb on O (+) and 3.10 eV for Br on Rb (+, spin 1/2). Where a defect costs more at a greater charge, by these energies it never takes that charge with the Fermi level in the gap. Around the Br vacancy (+), its 2 nearest H (at first 3.11 Å away) move about 0.1 Å outwards, and its 7 nearest Rb (at first 3.45 to 3.59 Å away) move by up to 0.2 Å outwards.", "n-type limit: −0.37 eV, counted from the conduction-band bottom into the gap, and so inside the band. Only with the Fermi level there would the Br vacancy (−) and the H vacancy (−) cost nothing. In a gap this wide, the error in that edge leaves it open whether n-type doping is hindered. This is with chemical potentials, counted from the elements at 0 K, of −0.04 eV for Rb, −3.62 eV for O, −0.71 eV for H and −3.93 eV for Br, in equilibrium with H₂ gas at 1000 K and 1 bar, solid RbBr from the Materials Project and solid RbOH from the Materials Project.", "In that growth, with the Fermi level at the conduction-band bottom, the formation energies, in the order in which the acceptors would pin it, are 0.37 eV for the Br vacancy (−), 0.37 eV for the H vacancy (−), 0.38 eV for O on Br (−), 0.55 eV for the Rb vacancy (−), 1.85 eV for Br on Rb (2−), 0.95 eV for interstitial H (−), 1.98 eV for interstitial O (2−), 3.32 eV for Br on H (2−), 3.96 eV for O on Rb (2−, spin 1/2), 2.11 eV for interstitial Br (−), 2.61 eV for interstitial O (−, spin 1/2), 2.78 eV for O on H (−), 3.47 eV for Br on H (−, spin 1/2), 4.65 eV for O on Rb (−) and 4.83 eV for Br on Rb (−, spin 1/2). For a lower form of interstitial Br (−) and O on Rb (3−) there is only a rough estimate from PBEsol, by which each would pin the Fermi level later. Around the Br vacancy (−), its 2 nearest H (at first 3.11 Å away) move about 0.05 Å inwards, and its 7 nearest Rb (at first 3.45 to 3.59 Å away) move about 0.05 Å inwards.", "HSE06 often falls short in a gap this wide. DD-RSH-CAM, a hybrid whose exact exchange follows the crystal's screening in r²SCAN, puts the band edges 7.6 eV apart, by our DFT code and without spin–orbit coupling. In oxides that is often 0.5 eV or more too wide. With its edges in place of HSE06's, the same defects would give a p-type limit of 3.19 eV and an n-type limit of 0.45 eV. That can't be trusted across so large a difference, but the limits from HSE06 are probably too hopeful.", "O on H (3+), Br on H (4+) and Rb on Br (4+) are left out, since each doesn't hold that charge here, and takes electrons from the valence band or from distant atoms. O on H (3−), O on H (2−), Br on Rb (4−), Br on Rb (3−), Br on H (4−), Br on H (3−), Rb on O (−), Rb on Br (2−) and Rb on Br (−) are left out, since each doesn't hold that charge here, and gives electrons to the conduction band or to distant atoms. O on Rb (+), O on Rb (3+), O on H (2+), Br on Rb (4+), Br on H (3+) and Rb on Br (3+) are left out, since each gave no energy, so a limit may in truth lie deeper in the gap. Whether a defect holds a charge was tested only in PBEsol or r²SCAN, so a state that is left out might be held with the Fermi level between r²SCAN's band edge and HSE06's. The n-type limit lies beyond r²SCAN's own band edge, so such a state could pin the Fermi level sooner. One of the runs for each of O on H (3+), Br on Rb (2+), Rb on O (2+, spin 1/2) and Rb on Br (4+) gave no usable energy, so a cheaper form may have been missed."]}, "run_times": {"this_property": ["Our DFT code, r²SCAN single point, 2 runs (10 atoms): 7 s (36 k-points) and 13 s (144 k-points) on 4 vCPUs (AMD EPYC).", "Our DFT code, r²SCAN single point with band energies (10 atoms, 36 k-points, bands at 96 k-points): 9 s on 16 vCPUs (AMD EPYC).", "Our DFT code, r²SCAN single point with band energies (10 atoms, 36 k-points, bands at 37 k-points): 7 s on 4 vCPUs (AMD EPYC).", "Our DFT code, HSE06 single point with band energies (10 atoms, 30 k-points, bands at 3 k-points): 73 s on 16 vCPUs (Intel Xeon).", "Our DFT code, r²SCAN single point with band energies (10 atoms, 80 k-points, bands at 4 k-points): 9 s on 4 vCPUs (Intel Xeon).", "Our DFT code, r²SCAN DFPT Γ-point phonons, permittivity and Born charges with their ground state (10 atoms, 36 k-points, further k-points of its own for the field's response): 23 s on 16 vCPUs (Intel Xeon).", "pydefect, finite-size charge corrections, 112 runs: 2 to 4 s each on 4 vCPUs (AMD EPYC), summing to 5.1 min.", "Our DFT code, r²SCAN DFPT permittivity and Born charges with their ground state (10 atoms, 36 k-points, further k-points of its own for the field's response): 10 s on 16 vCPUs (AMD EPYC).", "Our DFT code, RPA@r²SCAN dielectric matrix at one q-point with its ground state (10 atoms, 2 k-points, 1,062 empty bands, 150 eV screening cutoff): 29 s on 16 vCPUs (Intel Xeon).", "Our DFT code, DD-RSH-CAM single point (10 atoms, 30 k-points): 51 s on 16 vCPUs (Intel Xeon).", "Our DFT code, DD-RSH-CAM's screened stand-in single point with band energies (10 atoms, 30 k-points, bands at 3 k-points): 44 s on 16 vCPUs (Intel Xeon).", "Its runs, timed or not, include those on the perfect crystal, and any on an element, but not those behind its hull of competing phases."]}}